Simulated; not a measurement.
{"formula": "VCo8", "space_group": "I4/mmm", "property": "magnetic moments under pressure", "method": {"name": "r²SCAN, from cells of slightly less and more volume with the shape and atoms relaxed, at 0 K", "program": "dft", "known_error": "In our tests of r²SCAN on three strongly magnetic metals, the net moment's fall with pressure was within 12% of the measured one in two of them, but three times too small in YFe₂, and in 29 crystals whose d ln m/d ln V was 1 or more, another meta-GGA found no magnetic order in half, and typically differed by a factor of two in the rest."}, "notes": ["The remaining notes are on the crystal's structure and ground state.", "r²SCAN puts the magnetic metals Cr, Fe and Co too low in energy beside many of their compounds, so one that has been made can seem unstable, most of all where that element is among its competing phases.", "r²SCAN can give a metal moments that are too large, or that the real one lacks, and can choose the wrong order."], "values": {"log_moment_slope_with_log_volume": 0.7, "hydrostatic_bulk_modulus_GPa": 196}, "structure": {"cell": {"a": 7.494, "c": 3.536}, "sites": [["V", "2a", 0, 0, 0], ["Co", "8h", 0.3314, 0.3314, 0], ["Co", "8i", 0.3357, 0, 0]], "relaxed_in": "r²SCAN", "starting_structure": "a calculated one from the Open Quantum Materials Database"}, "ground_state": {"method": "r²SCAN", "program": "dft", "energy_above_hull_meV_per_atom": 44, "magnetic_order": "ferrimagnetic"}, "notes_on_the_results": {"notes": ["With 2% less and more volume (steps of 0.02 in ln V), and the shape and atoms relaxed, in the same magnetic order, the pressure changes by +4.09 and −3.76 GPa, which is a bulk modulus of 196 GPa. Each 1% of volume changes a by 0.33% and c by 0.34%.", "The integral of the spin density's size, which is 1.87 μB per atom, changes by −1.40% when squeezed and by +1.40% when stretched, so d ln m/d ln V is 0.70. The net moment changes by −0.050 and +0.044 μB per formula unit."]}, "run_times": {"this_property": ["r²SCAN relaxation in a fixed cell, 5 runs (9 atoms, 1,029 k-points, spin-polarised): from 24 s (1 step) to 64 s (3 steps) on 16 vCPUs (AMD EPYC), summing to 3.2 min."]}}